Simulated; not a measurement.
{"formula": "KCoF3", "space_group": "Pm-3m", "property": "the electronic and static permittivities, Born charges and optical vibrations at Γ", "method": {"name": "the dielectric response, starting from the crystal as relaxed in r²SCANh", "program": "our DFT code", "run_in": "r²SCAN+U, with HSE06's ε∞", "as_run": ["A magnet's response isn't set up here in r²SCANh, and r²SCAN gave no gap of 0.3 eV or more, so the crystal was relaxed again in r²SCAN+U, with a U of 2.3 eV on Co. Its cell is then 1.2% larger, with the space group Imma, and its gap on the k-mesh is 3.89 eV."], "in_general": "Perturbation theory gives the electronic permittivity and, except in most magnets, the Born charges. Where it can't take the ground state's functional, another stands in. Harmonic vibrations give the ions' part. Against measurements, r²SCAN's electronic permittivity was typically 5% off (HSE06's 2%), at worst 31% high or 66% low, and the top frequency 3%. Across 120 crystals, r²SCAN's static permittivity was typically 4% off below 20, and 21% above. Our DFT code gives the electrons' response and force constants. A repeat uses VASP. Our own scripts take slopes where runs give only forces or Berry phases, impose symmetry and sum rules, find the modes, and apply Gonze and Lee's formulas.", "caveats": ["Our DFT code calculated the vibrations at Γ and the Born charges in r²SCAN+U, from the forces and the Berry phases with atoms moved, for the relaxed crystal, in its magnetic order. Perturbation theory here doesn't take that functional with spin, so the electronic permittivity is HSE06's, on the same structure. In our tests HSE06's electronic permittivity was 5% below the measured one in MnO, and 7 to 25% below PBEsol+U's in four oxides."]}, "notes": ["Our DFT code calculated the vibrations at Γ and the Born charges in r²SCAN+U, from the forces and the Berry phases with atoms moved, for the relaxed crystal, in its magnetic order. Perturbation theory here doesn't take that functional with spin, so the electronic permittivity is HSE06's, on the same structure. In our tests HSE06's electronic permittivity was 5% below the measured one in MnO, and 7 to 25% below PBEsol+U's in four oxides."], "values": {"electronic_permittivity": "2.25 (in HSE06, on the structure from r²SCAN+U)", "static_permittivity": 7.1, "refractive_index": "1.5 (in HSE06, on the structure from r²SCAN+U)", "birefringence": "0.001 (in HSE06, on the structure from r²SCAN+U)", "lowest_optical_vibration_at_Γ_in_cm⁻¹": "48 (in r²SCAN+U)", "highest_vibration_at_Γ_without_the_longitudinal_shift_in_cm⁻¹": "539 (in r²SCAN+U)", "highest_vibration_at_Γ_with_the_longitudinal_shift_in_cm⁻¹": 539}, "structure": {"cell": {"a": 4.048}, "sites": [["K", "1a", 0, 0, 0], ["Co", "1b", 0.5, 0.5, 0.5], ["F", "3c", 0, 0.5, 0.5]], "relaxed_in": "r²SCANh", "starting_structure": "a measured one from the Crystallography Open Database"}, "notes_on_the_results": {"notes": ["A magnet's response isn't set up here in r²SCANh, and r²SCAN gave no gap of 0.3 eV or more, so the crystal was relaxed again in r²SCAN+U, with a U of 2.3 eV on Co. Its cell is then 1.2% larger, with the space group Imma, and its gap on the k-mesh is 3.89 eV.", "Electronic permittivity ε∞, with the ions held: 2.25 along a, 2.25 along b and 2.25 along c, with a mean of 2.25. Well below the gap and above the vibrations, the mean gives a refractive index of 1.500, and the birefringence is 0.001.", "Born charges in e, as means over directions, with their range over an element's sites: K +1.19, Co +2.24, F −1.14.", "Static permittivity, with the ions free and the cell held: 6.89 along a, 7.10 along b and 7.38 along c, with a mean of 7.12. Of the 4.87 that the ions add to the mean, 0.82 comes from the vibration at 130 cm⁻¹ (kinetic energy 75% K, 15% F and 11% Co), 0.81 from that at 128 cm⁻¹ (75% K, 14% F and 11% Co) and 0.80 from that at 125 cm⁻¹ (75% K, 13% F and 12% Co). The polar vibrations' mean frequency, weighted by what each adds and taken over inverse squares, is 160 cm⁻¹.", "Optical vibrations at Γ, without the longitudinal shift, run from 48 to 539 cm⁻¹, and number 27. The lowest one's kinetic energy is 100% F, and the highest one's 100% F. With the field that a long polar wave brings, the polar vibrations reach 530 cm⁻¹ at most, so the highest frequency is still the 539 of one that isn't polar.", "For comparison, the crystal was relaxed again and calculated wholly in PBEsol, with a U of 3.32 eV on Co. Its volume there is 0.5% smaller. That gives a mean electronic permittivity of 2.56 and a static one of 8.33, with the lowest vibration at 35 cm⁻¹."]}, "run_times": {"this_calculation": ["Our DFT code, r²SCAN relaxation, 2 runs (10 atoms, spin-polarised): 36 s (7×7×7 k-mesh, 5 steps) and 45 s (9×9×9 k-mesh, 2 steps) on 16 vCPUs (Intel Xeon).", "Our DFT code, r²SCAN+U single point, 8 runs (10 atoms, spin-polarised): from 7 s (48 k-points, light settings) to 2.6 min (4×4×4 k-mesh) on 4 vCPUs (Intel Xeon), summing to 5.7 min.", "Our DFT code, r²SCAN+U search for the lowest filling of the orbitals, 3 runs (10 atoms, 16 k-points, spin-polarised, light settings): 6 s to 1.7 min each on 4 vCPUs (Intel Xeon), summing to 2.4 min.", "Our DFT code, r²SCAN+U relaxation (10 atoms, 4×4×4 k-mesh, spin-polarised, 10 steps): 4.4 min on 4 vCPUs (Intel Xeon).", "Our DFT code, r²SCAN+U relaxation, 2 runs (10 atoms, spin-polarised): 64 s (300 k-points, 2 steps) and 68 s (4×4×4 k-mesh, 9 steps) on 16 vCPUs.", "Our DFT code, r²SCAN+U single point with band energies, 3 runs (10 atoms, 300 k-points, spin-polarised): from 16 s (bands at 44 k-points) to 22 s (bands at 134 k-points) on 16 vCPUs (Intel Xeon), summing to 57 s.", "Our DFT code, r²SCAN+U finite-difference Γ-point phonons with their ground state (10 atoms, 4×4×4 k-mesh, spin-polarised): 6.1 min on 16 vCPUs (AMD EPYC).", "Our DFT code, r²SCAN+U single point with Berry-phase polarisation, 12 runs (10 atoms, 4×4×4 k-mesh, spin-polarised): 36 to 88 s each on 4 vCPUs (Intel Xeon), summing to 13 min.", "Our DFT code, HSE06 single point (10 atoms, 16 k-points, spin-polarised): 35 s on 16 vCPUs (Intel Xeon).", "Our DFT code, HSE06 DFPT permittivity and Born charges with their ground state (10 atoms, 16 k-points, spin-polarised): 2.2 min on 16 vCPUs (Intel Xeon).", "Our DFT code, PBEsol+U single point, 4 runs (10 atoms, spin-polarised): from 5 s (48 k-points, light settings) to 12 s (4×4×4 k-mesh) on 4 vCPUs (Intel Xeon), summing to 32 s.", "Our DFT code, PBEsol+U search for the lowest filling of the orbitals, 2 runs (10 atoms, 16 k-points, spin-polarised, light settings): 3 to 13 s each on 4 vCPUs (Intel Xeon).", "Our DFT code, PBEsol+U relaxation (10 atoms, 4×4×4 k-mesh, spin-polarised, 7 steps): 76 s on 4 vCPUs (Intel Xeon).", "Our DFT code, PBEsol+U relaxation (10 atoms, 300 k-points, spin-polarised, 2 steps): 36 s on 16 vCPUs (Intel Xeon).", "Our DFT code, PBEsol+U single point with band energies, 2 runs (10 atoms, 300 k-points, spin-polarised): 16 s (bands at 78 k-points) and 22 s (bands at 136 k-points) on 16 vCPUs (Intel Xeon).", "Our DFT code, PBEsol+U single point with band energies (10 atoms, 300 k-points, bands at 11 k-points, spin-polarised): 24 s on 4 vCPUs (Intel Xeon).", "Our DFT code, PBEsol+U DFPT Γ-point phonons, permittivity and Born charges with their ground state (10 atoms, 4×4×4 k-mesh, spin-polarised): 2.6 min on 16 vCPUs (Intel Xeon).", "Together these used 6.4 vCPU-hours."]}}